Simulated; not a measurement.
{"formula": "YPd4Ge12", "space_group": "Im-3", "property": "relaxed structure and formation energy", "method": {"name": "r²SCAN", "program": "dft", "known_error": "On alloys and other crystals with few anions or none in our tests, it missed measured formation enthalpies by 0.05 eV per atom and volumes by 1.5% on average. Its competing phases and elements may have used any of our builds. Put on one zero, their energies agreed within 0.13 meV per atom in nine of ten, but about one magnetic run in fifty ended in another state."}, "notes": ["A learned potential took the relaxation's first steps, and DFT finished it. No distortion of lower symmetry was looked for, except any that an order of spins or orbitals brings, so the crystal may be unstable against one.", "The hull is built from a list of measured and predicted phases of these elements, in the same method. Most of those were relaxed by a learned potential and then loosely by DFT, which in a few left the potential's cell as it was.", "In our tests the cohesive energies of 22 transition metals missed by 0.4 eV per atom on average, and a compound carries its elements' errors in proportion.", "The states at the Fermi level are averaged over about 0.1 eV.", "The formation energy is relative to hcp Y (ferromagnetic in r²SCAN, unlike the real metal; the moments lower that metal by about 40 meV per Y atom), fcc Pd (ferromagnetic in r²SCAN, unlike the real metal; the moments lower that metal by about 10 meV per Pd atom) and diamond Ge.", "Our list of phases has no other structure of this formula, so none was compared."], "values": {"formation_energy_eV_per_atom": -0.196, "energy_above_hull_meV_per_atom": 149, "cohesive_energy_eV_per_atom": 4.14, "band_gap_eV": 0.0, "states_at_fermi_level_per_eV_per_atom": 0.53, "unenhanced_sommerfeld_coefficient_mJ_per_K2_per_mol_of_atoms": 1.25, "density_g_per_cm3": 7.18, "volume_Å3_per_atom": 18.86, "magnetic_order": "none", "dimensions_of_bonding": 3, "is_polar": false, "nearest_neighbours_Å": {"Pd–Ge": 2.49, "Y–Ge": 3.32}, "neighbours": {"Y": "12 Ge at 3.32 Å", "Pd": "6 Ge at 2.49 Å [octahedron, angles 82 to 98°]", "Ge": "2 Pd at 2.49 Å, 2 Ge at 2.52 and 2.60 Å and 1 Y at 3.32 Å [4 more Ge at 3.26 Å]"}, "shortest_distances_of_other_pairs_Å": {"Y–Pd": 3.73}, "lowest_mixture_of_other_formulas": [{"formula": "Ge", "share_of_atoms": 0.471}, {"formula": "YPd2Ge2", "space_group": "I4/mmm", "share_of_atoms": 0.294, "formation_energy_eV_per_atom": -0.837, "structure_is_by_analogy": true}, {"formula": "PdGe", "space_group": "Pnma", "share_of_atoms": 0.235, "formation_energy_eV_per_atom": -0.418, "structure_is_from": "the Materials Project"}], "energy_above_that_mixture_meV_per_atom": 149}, "structure": {"cell": {"a": 8.623}, "sites": [["Y", "2a", 0, 0, 0], ["Pd", "8c", 0.25, 0.25, 0.25], ["Ge", "24g", 0, 0.1508, 0.3541]], "relaxed_in": "r²SCAN", "before_relaxation": {"source": "a guess, made by putting other elements into a known structure and scaling its cell", "space_group": "Im-3", "cell": {"a": 8.692}, "sites": [["Y", "2a", 0, 0, 0], ["Pd", "8c", 0.25, 0.25, 0.25], ["Ge", "24g", 0, 0.1509, 0.3554]]}}, "notes_on_the_results": {"notes": ["No moments survive from a start with parallel spins."]}, "run_times": {"relaxation_and_ground_state": ["The learned potential PET-MAD, first guess at the structure, which DFT may not use (17 atoms): 14 s on 4 vCPUs (AMD EPYC).", "r²SCAN single point, 4 runs (17 atoms): from 18 s (3×3×3 k-mesh, spin-polarised) to 37 s (5×5×5 k-mesh, spin-polarised, light settings) on 4 vCPUs (Intel Xeon), summing to 1.9 min.", "r²SCAN relaxation (17 atoms, 5×5×5 k-mesh, 4 steps): 8 s on 16 vCPUs (Intel Xeon).", "r²SCAN single point with band energies (17 atoms, 6×6×6 k-mesh, bands at 59 k-points): 22 s on 16 vCPUs (Intel Xeon).", "Together these used 16 vCPU-minutes."]}}